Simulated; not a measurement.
{"formula": "LaFeSi2", "space_group": "Cmcm", "property": "shifts of the vibrations at Γ with pressure", "method": {"name": "harmonic modes at Γ, from force constants by displacements in r²SCAN, in cells with 2% less and more volume, with the shape and atoms relaxed, in the same magnetic order", "program": "The DFT code, with our own scripts for the modes and their slopes", "known_error": "In our only test on a metal, Sb, the slope was nearly twice the measured one, while in 14 insulators without moments, half of 62 measured slopes, all under 10 cm⁻¹ per GPa, were met within 0.4."}, "notes": ["A Grüneisen parameter is −d ln ν/d ln V, and a slope is that times the frequency over the bulk modulus, both at zero pressure and 0 K.", "In our tests, two codes' Grüneisen parameters differed by up to 0.15 for lines above 170 cm⁻¹, and mostly by up to 0.4 for those from 90 to 150, and none under 90 was compared. For a line near 90 cm⁻¹ that pressure softens fast, they were −5.9 and −4.4.", "In our tests on 20 non-magnetic metals in r²SCAN, 1.5 times the k-points along each axis changed the highest line's Grüneisen parameter by 3% or less in 18, and by 10 and 14% in the other two.", "The magnetic order lowers the symmetry, and so splits some lines. Their means are given.", "The k-points can move a metal's low modes far: in our tests a denser mesh raised one by half in one metal, and made a large imaginary one real in another.", "The remaining notes are on the crystal's structure and ground state.", "r²SCAN puts the magnetic metals Cr, Fe and Co too low in energy beside many of their compounds, so one that has been made can seem unstable, most of all where that element is among its competing phases.", "r²SCAN can give a metal moments that are too large, or that the real one lacks, and can choose the wrong order."], "caution": "Some of these results are doubtful; see the notes after them.", "structure": {"cell": {"a": 4.224, "b": 17.22, "c": 4.091}, "sites": [["La", "4c", 0, 0.1051, 0.25], ["Fe", "4c", 0, 0.7498, 0.25], ["Si", "4c", 0, 0.3158, 0.25], ["Si", "4c", 0, 0.4632, 0.25]], "relaxed_in": "r²SCAN", "starting_structure": "a calculated one from the Materials Project"}, "values": {"highest_mode_slope_cm-1_per_GPa": 6.6, "highest_mode_gruneisen_parameter": 1.65, "least_gruneisen_parameter_of_modes_from_50_cm-1": 1.26, "modes": [{"frequency_cm-1": 102, "symmetry": "B1g", "allowed_in": "Raman", "gruneisen_parameter": 1.8, "slope_cm-1_per_GPa": 1.9, "kinetic_energy_and_motion": "La 79%"}, {"frequency_cm-1": 105, "symmetry": "B3g", "allowed_in": "Raman", "gruneisen_parameter": 1.7, "slope_cm-1_per_GPa": 1.8, "kinetic_energy_and_motion": "La 93%"}, {"frequency_cm-1": 118, "symmetry": "Ag", "allowed_in": "Raman", "gruneisen_parameter": 1.9, "slope_cm-1_per_GPa": 2.3, "kinetic_energy_and_motion": "La 98%"}, {"frequency_cm-1": 131, "symmetry": "B3u", "allowed_in": "infrared", "gruneisen_parameter": 1.5, "slope_cm-1_per_GPa": 2.1, "kinetic_energy_and_motion": "Fe 54%, La 25%, Si 21%"}, {"frequency_cm-1": 136, "symmetry": "B1u", "allowed_in": "infrared", "gruneisen_parameter": 1.4, "slope_cm-1_per_GPa": 2.0, "kinetic_energy_and_motion": "Fe 52%, La 30%, Si 18%"}, {"frequency_cm-1": 144, "symmetry": "B1g", "allowed_in": "Raman", "gruneisen_parameter": 2.0, "slope_cm-1_per_GPa": 3.0, "kinetic_energy_and_motion": "Fe 71%, Si 22%"}, {"frequency_cm-1": 147, "symmetry": "B2u", "allowed_in": "infrared", "gruneisen_parameter": 2.0, "slope_cm-1_per_GPa": 3.1, "kinetic_energy_and_motion": "La 43%, Fe 36%, Si 21%"}, {"frequency_cm-1": 158, "symmetry": "B3g", "allowed_in": "Raman", "gruneisen_parameter": 1.6, "slope_cm-1_per_GPa": 2.6, "kinetic_energy_and_motion": "Fe 71%, Si 23%"}, {"frequency_cm-1": 172, "symmetry": "B1g", "allowed_in": "Raman", "gruneisen_parameter": 1.88, "slope_cm-1_per_GPa": 3.4, "kinetic_energy_and_motion": "Si 85%"}, {"frequency_cm-1": 203, "symmetry": "B1u", "allowed_in": "infrared", "gruneisen_parameter": 1.57, "slope_cm-1_per_GPa": 3.3, "kinetic_energy_and_motion": "Si 86%"}, {"frequency_cm-1": 207, "symmetry": "Ag", "allowed_in": "Raman", "gruneisen_parameter": 1.47, "slope_cm-1_per_GPa": 3.2, "kinetic_energy_and_motion": "Fe 99%"}, {"frequency_cm-1": 225, "symmetry": "B3u", "allowed_in": "infrared", "gruneisen_parameter": 1.44, "slope_cm-1_per_GPa": 3.4, "kinetic_energy_and_motion": "Si 80%, La 19%"}, {"frequency_cm-1": 226, "symmetry": "Ag", "allowed_in": "Raman", "gruneisen_parameter": 1.26, "slope_cm-1_per_GPa": 3.0, "kinetic_energy_and_motion": "Si 98%; stretches Fe–Si"}, {"frequency_cm-1": 237, "symmetry": "B2u", "allowed_in": "infrared", "gruneisen_parameter": 2.37, "slope_cm-1_per_GPa": 5.9, "kinetic_energy_and_motion": "Si 85%; stretches Si–Si"}, {"frequency_cm-1": 301, "symmetry": "B2u", "allowed_in": "infrared", "gruneisen_parameter": 2.18, "slope_cm-1_per_GPa": 6.9, "kinetic_energy_and_motion": "Si 72%, Fe 28%; stretches Fe–Si"}, {"frequency_cm-1": 331, "symmetry": "B1g", "allowed_in": "Raman", "gruneisen_parameter": 1.67, "slope_cm-1_per_GPa": 5.8, "kinetic_energy_and_motion": "Si 78%, Fe 22%; stretches Fe–Si"}, {"frequency_cm-1": 332, "symmetry": "B3u", "allowed_in": "infrared", "gruneisen_parameter": 1.58, "slope_cm-1_per_GPa": 5.5, "kinetic_energy_and_motion": "Si 76%, Fe 23%; stretches Fe–Si"}, {"frequency_cm-1": 334, "symmetry": "Ag", "allowed_in": "Raman", "gruneisen_parameter": 2.04, "slope_cm-1_per_GPa": 7.1, "kinetic_energy_and_motion": "Si 100%; stretches Si–Si"}, {"frequency_cm-1": 366, "symmetry": "B3g", "allowed_in": "Raman", "gruneisen_parameter": 1.73, "slope_cm-1_per_GPa": 6.6, "kinetic_energy_and_motion": "Si 81%, Fe 18%; stretches Fe–Si"}, {"frequency_cm-1": 374, "symmetry": "B1u", "allowed_in": "infrared", "gruneisen_parameter": 1.35, "slope_cm-1_per_GPa": 5.3, "kinetic_energy_and_motion": "Si 74%, Fe 25%; stretches Fe–Si"}, {"frequency_cm-1": 382, "symmetry": "B3g", "allowed_in": "Raman", "gruneisen_parameter": 1.65, "slope_cm-1_per_GPa": 6.6, "kinetic_energy_and_motion": "Si 92%; stretches Si–Si"}], "bulk_modulus_GPa": 96, "percent_change_of_axes_for_1_percent_of_volume": {"a": 0.34, "b": 0.36, "c": 0.3}}, "ground_state": {"method": "r²SCAN", "program": "dft", "energy_above_hull_meV_per_atom": 3, "magnetic_order": "antiferromagnetic"}, "notes_on_the_results": {"notes": ["In frozen waves, with the same functional and other k-points, the mode nearest to the one at 158 cm⁻¹ lies at 147, so that frequency is doubtful.", "If it's really a metal, free electrons largely hide the infrared lines.", "A separate calculation of its harmonic spectrum, by frozen waves, found no imaginary mode at its own wavevectors.", "The remaining notes are on the crystal's structure and ground state.", "In its magnetic order, a distortion strains the crystal by up to 0.8%, which is averaged out in the structure that is given."]}, "run_times": {"this_property": ["r²SCAN relaxation in a fixed cell, 9 runs (16 atoms, 350 k-points, spin-polarised): from 60 s (1 step) to 2.6 min (5 steps) on 16 vCPUs (AMD EPYC), summing to 14 min.", "r²SCAN finite-difference Γ-point phonons with their ground state, 3 runs (16 atoms, 350 k-points, spin-polarised): 82 min to 2.3 h each on 16 vCPUs (AMD EPYC), summing to 5.4 h.", "Together these used 90 vCPU-hours."]}}